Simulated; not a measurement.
{"formula": "C12H8Ag2N4", "space_group": "C2/c", "property": "band gap under pressure", "method": {"name": "r²SCAN+rVV10, from cells of slightly less and more volume with the shape and atoms relaxed, at 0 K", "program": "dft", "known_error": "In our tests of r²SCAN on nine mostly stiff crystals without moments, the gap's dE/d ln V was on average 1.0 eV from the measured one and its dE/dP 7 meV per GPa, though a soft crystal's error per GPa can be many times that."}, "notes": ["The remaining notes are on the crystal's structure and ground state.", "The gap in r²SCAN+rVV10 is typically 20 to 30% too narrow, by our tests."], "values": {"gap_slope_with_pressure_meV_per_GPa": -140, "gap_slope_with_log_volume_eV": 3.3, "least_direct_gap_slope_with_log_volume_eV": 1.99, "hydrostatic_bulk_modulus_GPa": 23.6}, "structure": {"cell": {"a": 12.38, "b": 8.219, "c": 11.965, "beta": 121.07}, "sites": [["Ag", "4c", 0.25, 0.25, 0], ["Ag", "4e", 0, 0.6059, 0.25], ["C", "8f", 0.0208, 0.09, 0.4154], ["C", "8f", 0.036, 0.0613, 0.6222], ["C", "8f", 0.0579, 0.1553, 0.5382], ["C", "8f", 0.1142, 0.3162, 0.5733], ["C", "8f", 0.1642, 0.4446, 0.1625], ["C", "8f", 0.1715, 0.4042, 0.5197], ["N", "8f", 0.1114, 0.4146, 0.6655], ["N", "8f", 0.2022, 0.445, 0.0762], ["H", "8f", 0.0354, 0.1613, 0.3481], ["H", "8f", 0.0688, 0.1045, 0.7202], ["H", "8f", 0.1746, 0.3406, 0.2225], ["H", "8f", 0.1938, 0.3688, 0.4471]], "relaxed_in": "r²SCAN+rVV10", "starting_structure": "a measured one from the Crystallography Open Database"}, "ground_state": {"method": "r²SCAN+rVV10", "program": "dft", "energy_above_hull_meV_per_atom": 222, "band_gap_eV": 2.66, "magnetic_order": "none"}, "notes_on_the_results": {"notes": ["With 2% less and more volume (steps of 0.02 in ln V), and the shape and atoms relaxed, the pressure changes by +0.52 and −0.43 GPa, which is a bulk modulus of 23.6 GPa. Each 1% of volume changes a by 0.27%, b by −0.02% and c by 0.27%, and the angles too.", "The r²SCAN+rVV10 gap changes by −68 meV when squeezed and by +64 meV when stretched, so dE/d ln V is 3.30 eV and dE/dP is −139.9 meV per GPa.", "The least direct gap changes by −41 meV when squeezed and by +39 meV when stretched, so its dE/d ln V is 1.99 eV and its dE/dP is −84.5 meV per GPa."]}, "run_times": {"this_property": ["r²SCAN+rVV10 relaxation in a fixed cell, 7 runs (52 atoms, 75 k-points): from 30 s (4 steps) to 53 s (8 steps) on 16 vCPUs (AMD EPYC), summing to 5.0 min.", "r²SCAN+rVV10 single point with band energies, 3 runs (52 atoms, 18 k-points, bands at 36 k-points): 14 s each on 16 vCPUs (AMD EPYC), summing to 42 s.", "Together these used 91 vCPU-minutes."]}}